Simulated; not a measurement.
{"formula": "Mg4HgS5", "space_group": "R3m", "property": "point defect", "of": {"defect": "Li on Mg's site", "site": ["Mg", "3a", 0, 0, 0]}, "method": {"name": "HSE06 supercell at one k-point, with the atoms held where r²SCAN left them after a search in PBEsol, and corrected for its size", "program": "VASP 6.6.1, with our DFT code for the band gap and the permittivities, and pydefect 0.10.1 for the correction"}, "notes": ["This Li has no valence electron left to give once the defect's charge is −1, so at +1 the further holes are on the host's atoms. Only the nearest neighbours are listed, so longer bonds may be left out.", "The remaining notes are on the crystal's structure and ground state.", "The gap in r²SCAN is typically 20 to 30% too narrow, by our tests."], "values": {"host_band_gap_eV": 2.28, "stable_charges": [1, -1], "further_charges_may_be_stable": true, "transition_levels": [{"charges": "+1/-1", "above_valence_band_eV": 0.21, "below_conduction_band_eV": 2.07}]}, "structure": {"cell": {"a": 4.044, "c": 49.432}, "sites": [["Mg", "3a", 0, 0, 0], ["Mg", "3a", 0, 0, 0.1969], ["Mg", "3a", 0, 0, 0.3988], ["Mg", "3a", 0, 0, 0.7978], ["Hg", "3a", 0, 0, 0.597], ["S", "3a", 0, 0, 0.1472], ["S", "3a", 0, 0, 0.3492], ["S", "3a", 0, 0, 0.5454], ["S", "3a", 0, 0, 0.7482], ["S", "3a", 0, 0, 0.9505]], "relaxed_in": "r²SCAN", "starting_structure": "a calculated one from the Alexandria database"}, "ground_state": {"method": "r²SCAN", "program": "our DFT code", "energy_above_hull_meV_per_atom": 38, "magnetic_order": "none"}, "notes_on_the_results": {"notes": ["Charges from +1 to −1 were calculated, in a supercell of 70 atoms whose images lie 10.7 Å apart. There, at one mean-value k-point, away from Γ, VASP relaxed 13 defect structures with PBEsol, and then, with r²SCAN, the best at each charge that the defect held. A relaxation stops, often at its first step in the second functional, once it is predicted to gain under 4 meV more in the first or 8 meV in the second, and that gain is counted. One that runs out of steps may have up to 50 meV left. The size correction (after Kumagai and Oba) uses a static permittivity of 7.3 to 8.7 by axis. Of three sites it is on the one that is lowest at a charge of −1, by 0.02 and 0.05 eV in PBEsol. Its other charges were started only there, and on another site its levels may differ. Of the four sites that Mg has, only three were calculated.", "VASP then ran HSE06 on three of the defect's structures and on the perfect cell, with the atoms held. Those are the states that were stable in r²SCAN or might become so, and the hybrid hasn't tested any other charge. The valence-band top is the perfect cell's highest level, moved by r²SCAN's step from its k-point to the true top, and the gap of 2.3 eV is HSE06's by our DFT code. These values leave out spin–orbit coupling, which narrows the ground state's gap by 0.03 eV.", "As the Fermi level rises through the gap, the defect's charge goes from +1 to −1. (+1/−1) lies 0.21 eV above the valence-band top and 2.07 eV below the conduction-band bottom. It takes more than one electron at once, but there the charge 0 lies 0.03 eV higher, so near that a negative U isn't shown.", "Counting from the valence-band top, the study from r²SCAN's energies, in the same gap, has (0/−1) at 0.38 eV.", "At a charge of −1, it has 4 S at 2.45 Å, where Mg had 4 S at 2.46 Å. At a charge of +1, it has 4 S at 2.34 to 2.53 Å, where Mg had 4 S at 2.46 Å, and lies 0.5 Å off the site, and 2 S atoms have moved 0.9 to 1.0 Å off their sites, and two S have formed a bond of 2.11 Å."], "on_the_method": {"known_error": "Only two deep acceptors' levels were checked, which were 0.06 and 0.13 eV deeper than measured."}}, "run_times": {"this_property": ["Our DFT code, r²SCAN single point (10 atoms, 49 k-points): 8 s on 4 vCPUs (AMD EPYC).", "Our DFT code, HSE06 single point (10 atoms, 49 k-points): 19 s on 16 vCPUs (Intel Xeon).", "Our DFT code, r²SCAN single point with band energies (10 atoms, 100 k-points, bands at 4 k-points): 6 s on 4 vCPUs (AMD EPYC).", "Our DFT code, r²SCAN DFPT Γ-point phonons, permittivity and Born charges with their ground state (10 atoms, 100 k-points, further k-points of its own for the field's response): 55 s on 16 vCPUs (AMD EPYC).", "pydefect, finite-size charge corrections, 21 runs: 1 to 5 s each on 4 vCPUs, summing to 59 s.", "Its runs, timed or not, include those on the perfect crystal, and the semilocal search for the defect's structures."]}}